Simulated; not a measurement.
{"formula": "SnNbS2", "space_group": "P6_3/mmc", "property": "optical response and colour of a metal", "method": {"name": "r²SCAN", "program": "dft", "known_error": "In our tests on 21 metals, its reflectance near 633 nm missed the measured one by 4 percentage points in the median, but by 19 to 28 in copper, TiN and AuAl₂, and in an earlier test by 38 in VN."}, "notes": ["The spectrum is that of independent particles, without local fields or spin–orbit coupling. The free electrons' damping isn't calculated, but taken as 0.1 eV. The transitions between bands are smeared by 0.1 eV, and their lifetimes, which would smooth peaks and dips, are left out.", "A reflectance is a flat surface's at normal incidence, and the colour is that of its mirror reflection in daylight. They and ε are means over polarisations. The film is free-standing and has that mean ε, and the sunlight is AM1.5G. The sphere is far smaller than the wavelength, and a value for a range is a mean over photon energy. The dip is the lowest clear local minimum from 390 to 750 nm, and its place is only rough.", "The lowest plasmon is taken as the first energy at which ε₁ rises through zero with an ε₂ under 2, or under 5 if that zero is sharp. The strongest peak of energy loss can lie far higher."], "structure": {"cell": {"a": 3.346, "c": 17.472}, "sites": [["Sn", "2a", 0, 0, 0], ["Nb", "2c", "1/3", "2/3", 0.25], ["S", "4e", 0, 0, 0.1612]], "relaxed_in": "r²SCAN", "starting_structure": "a measured one from the Crystallography Open Database"}, "values": {"unscreened_plasma_energy_of_free_electrons_eV": 4.31, "least_unscreened_plasma_energy_over_polarisations_eV": 2.15, "polarisation_of_plasmon_and_onset": "across c", "lowest_plasmon_eV": 3.98, "interband_onset_eV": null, "width_of_clear_window_above_plasmon_eV": 0.0, "reflectance_percent": {"450 nm": 43, "550 nm": 37, "633 nm": 43, "650 nm": 46}, "permittivity_at_633_nm": {"ε1": 0.88, "ε2": 9.9}, "dip_in_reflectance": {"wavelength_nm": 540, "reflectance_percent": 37}, "interband_ε2": {"0.5 eV": 19, "0.75 eV": 8.3, "1 eV": 13, "1.25 eV": 8.7, "1.5 eV": 8.4, "2 eV": 9.3, "3 eV": 12, "5 eV": 14}, "colour_CIELAB": {"L*": 68, "a*": 5, "b*": -4, "C*": 7}, "sunlight_absorbed_by_an_opaque_piece_percent": 50, "daylight_through_a_10_nm_film_percent": 44, "width_of_hyperbolic_range_eV": 0.66, "absorption_of_a_small_sphere_in_water_um2_per_um3": {"400 to 700 nm": 16, "700 to 1350 nm": 6.7}, "mean_interband_ε2_from_800_to_2500_nm": 10}, "ground_state": {"method": "r²SCAN", "program": "dft", "energy_above_hull_meV_per_atom": 0, "magnetic_order": "none"}, "notes_on_the_results": {"notes": ["The free electrons' plasma energy is 4.31 eV (5.1 across c and 2.1 along c). The plasmon is given for light polarised across c, where the crystal conducts best. That polarisation's ε₁ first rises through zero at 2.14 eV, but with an ε₂ of 10 that is too damped to count as a plasmon. The lowest zero that is sharp, or has little loss, is the plasmon at 3.98 eV. By axis, the lowest plasmons are: 3.98 eV (a zero at 2.14 eV is too damped) across c and none under 8 eV (a zero at 0.52 eV is too damped) along c.", "Up to 8 eV, the mean ε₂ of the transitions between bands has local peaks of 13 at 1.0 eV, 15 at 1.8 eV, 12 at 3.0 eV and 14 at 4.9 eV. For light polarised across c, the ε₂ of the transitions between bands is already over 1 at 0.3 eV, the lowest energy that is looked at, so no onset is given. It is over 1 at the plasmon, so no clear window, in which it would stay under 1, opens there.", "At 633 nm, by axis, ε is −2.0 + 11i across c and 6.7 + 8.5i along c. Depending on the polarisation, it reflects 48% across c and 33% along c, a contrast of 14 points by the unrounded values.", "Between 0.5 and 5 eV, a small sphere of it in water absorbs with its most prominent peak at 3.87 eV, where its cross-section for each volume is 55 μm² per μm³ and ε is −1.4 + 4.5i for the polarisation that absorbs most. The sphere's plasmon needs ε₁ near −3.5 and a small ε₂.", "From 0.60 eV to 1.26 eV the crystal is hyperbolic: ε₁ is negative for one polarisation and positive for another, and in both larger in size than ε₂. The loss matters least at 0.82 eV, where ε is −33 + 17i across c and 9.6 + 5.4i along c. Its lower end is set by the positive ε₁, where ε is 4.0 + 4.5i along c. Its upper end is set by the negative ε₁, where ε is −12 + 12i across c."]}, "run_times": {"this_property": ["r²SCAN single point with independent-particle optics (8 atoms, 507 k-points, 59 empty bands): 12 min on 4 vCPUs (AMD EPYC)."]}}